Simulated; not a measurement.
{"formula": "CaRh2P2", "space_group": "I4/mmm", "property": "phonon-limited electrical resistivity", "method": {"name": "Harmonic phonons and their coupling to the electrons by linear response in r²SCAN, without spin–orbit coupling, and then the Boltzmann equation, whose result our own script scales to the converged plasma energy", "program": "dft", "known_error": "In our tests it gave 0.35 to 1.6 times the measured resistivities of 37 compounds, and typically 0.85 times."}, "notes": ["The mesh of phonons stands for a supercell 11 Å wide. The electrons' smearing of 0.4 eV, with which the phonons were calculated, can hide a weak charge-density wave. For the sums over the Fermi surface, the phonons and their coupling were interpolated onto a much denser mesh.", "The resistivity that is given without an axis is the inverse of the conductivity's mean over directions, the mean free path is a mean too, and the plasma energy a root mean square.", "Spin fluctuations are left out, and if they are strong here they would add to the resistivity.", "In our tests on 20 superconductors, λ in r²SCAN was typically 1.5 times the value inferred from experiment.", "The remaining notes are on the crystal's structure and ground state.", "A real form can lie above another if it is made at high pressure or temperature. DFT can also misrank two forms, as r²SCAN puts rutile above anatase, and hcp Co above bcc."], "values": {"resistivity_300K_microohm_cm": 63, "resistivity_by_axis_300K_microohm_cm": {"a": 100, "c": 36}, "resistivity_rise_300K_percent_per_K": 0.4, "resistivity_77K_microohm_cm": 6.7, "resistivity_of_8nm_wire_along_best_of_three_axes_300K_microohm_cm": 53, "current_weighted_mean_free_path_300K_nm": 4.9, "drude_lifetime_300K_fs": 8.9, "electronic_thermal_conductivity_by_wiedemann_franz_300K_W_per_m_K": 12, "plasma_energy_eV": 3.0, "plasma_energy_by_axis_eV": {"a": 2.4, "c": 3.9}, "root_mean_square_fermi_speed_1e6_m_per_s": 0.29, "states_of_both_spins_at_fermi_level_per_eV_per_atom": 0.61, "electron_phonon_coupling_lambda": 0.57, "transport_electron_phonon_coupling": 0.53, "phonon_energy_below_which_half_of_the_transport_coupling_lies_meV": 24, "phonon_energy_below_which_half_of_the_resistivity_at_77K_lies_meV": 15}, "structure": {"cell": {"a": 4.009, "c": 9.684}, "sites": [["Ca", "2a", 0, 0, 0], ["Rh", "4d", 0, 0.5, 0.25], ["P", "4e", 0, 0, 0.3843]], "relaxed_in": "r²SCAN", "starting_structure": "a calculated one from the Materials Project"}, "ground_state": {"method": "r²SCAN", "program": "dft", "energy_above_hull_meV_per_atom": 32, "magnetic_order": "none"}, "notes_on_the_results": {"notes": ["In μΩ cm, the resistivity is 1207 times the transport coupling, λ_tr, over the square of the plasma energy in eV, times 0.90 for how fully 300 K excites the phonons, and times 0.96 for the rest: the current favours the states that scatter least, and the bands change within kT of the Fermi level. The rise with temperature and the value at 77 K are by Ziman's formula, which at 77 K lay 10 to 80% above the full Boltzmann equation in our tests.", "The wire is a square one along c, the best of three directions at right angles, whose walls scatter every electron diffusely. Wires in other directions may differ: in our two tests on cubic metals, they gave up to 7% more in NiAl, and about twice as much in ReO₃.", "The mean free path isn't scaled to the converged plasma energy, and its convergence with the mesh for the Fermi surface wasn't checked. With an eighth of the points on the mesh for the Fermi surface, the resistivity comes out within 1%, and the wire's differs by under 1%. The density of states on the mesh for the Fermi surface is 3% below the converged one, so λ is probably about as much too low. The figure that is given for the states at the Fermi level is the converged one, and not the mesh's. The phonons' own mesh wasn't refined. At q = (0.5, 0, 0.5) in the reciprocal axes of the cell that is given, where a distortion would double the primitive cell, the phonons are merely interpolated, so an instability there could be missed.", "The remaining notes are on the crystal's structure and ground state.", "The crystal lies 32 meV per atom above another structure of this formula, one built by analogy with a form of CaIr₂P₂, in space group P3_221."]}, "run_times": {"this_property": ["r²SCAN single point, 2 runs (5 atoms): 6 s (128 k-points) and 13 s (1,125 k-points) on 4 vCPUs (Intel Xeon).", "r²SCAN relaxation (5 atoms, 512 k-points, 4 steps): 14 s on 4 vCPUs (Intel Xeon).", "r²SCAN DFPT electron–phonon coupling with its ground state, Boltzmann resistivity and Eliashberg equations (5 atoms, 432 k-points, 16-point q-mesh, 8,192-point fine k- and q-mesh): 58 min on 16 vCPUs (Intel Xeon).", "Together these used 15 vCPU-hours."]}}